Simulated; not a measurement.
{"formula": "Ba2PtAu3Ga4", "space_group": "P-4m2", "property": "electric field gradients and quadrupole couplings", "method": {"name": "r²SCAN", "program": "dft", "known_error": "These runs use's own PAW data, which differ from the ground state's."}, "notes": ["The gradients are for atoms at rest. Vzz is the tensor's principal value of largest size. A coupling is the size of eQVzz/h, for the isotope's tabulated quadrupole moment Q (Stone, IAEA, INDC(NDS)-0833, 2021). A site's number counts its element's sites in the structure's order.", "Spin–orbit coupling is left out, which can move the gradients at and beside Pt and Au. In our tests it moved some heavy elements' by next to nothing, and Bi's in Bi₂Se₃ by over half.", "We haven't compared a gradient at Pt with measurement, so the known error doesn't cover it."], "caution": "Some of these results are doubtful; see the notes after them.", "values": {"sites": {"Ba": {"Vzz_1e21_V_per_m2": 0.17, "asymmetry": 0.23, "isotope": "137Ba", "quadrupole_coupling_size_MHz": 0.968, "highest_NQR_line_MHz": 0.489}, "Pt": {"Vzz_1e21_V_per_m2": 18.5, "asymmetry": 0.0}, "Au1": {"Vzz_1e21_V_per_m2": 20.3, "asymmetry": 0.0, "Vzz_axis": "along c", "isotope": "197Au", "quadrupole_coupling_size_MHz": 268, "highest_NQR_line_MHz": 134}, "Au2": {"Vzz_1e21_V_per_m2": -2.9, "asymmetry": 0.2, "Vzz_axis": "along c (towards a neighbouring Ga)", "isotope": "197Au", "quadrupole_coupling_size_MHz": 38.3, "highest_NQR_line_MHz": 19.3}, "Ga1": {"Vzz_1e21_V_per_m2": -2.81, "asymmetry": 0.0, "isotope": "69Ga", "quadrupole_coupling_size_MHz": 11.6, "highest_NQR_line_MHz": 5.81}, "Ga2": {"Vzz_1e21_V_per_m2": -3.12, "asymmetry": 0.0, "isotope": "69Ga", "quadrupole_coupling_size_MHz": 12.9, "highest_NQR_line_MHz": 6.45}, "Ga3": {"Vzz_1e21_V_per_m2": 1.74, "asymmetry": 0.1, "isotope": "69Ga", "quadrupole_coupling_size_MHz": 7.2, "highest_NQR_line_MHz": 3.6}}}, "structure": {"cell": {"a": 4.621, "c": 10.47}, "sites": [["Ba", "2g", 0, 0.5, 0.2482], ["Pt", "1a", 0, 0, 0], ["Au", "1b", 0.5, 0.5, 0], ["Au", "2g", 0, 0.5, 0.6278], ["Ga", "1c", 0.5, 0.5, 0.5], ["Ga", "1d", 0, 0, 0.5], ["Ga", "2g", 0, 0.5, 0.8866]], "relaxed_in": "r²SCAN", "starting_structure": "a calculated one from the Alexandria database"}, "ground_state": {"method": "r²SCAN", "program": "dft", "energy_above_hull_meV_per_atom": 23, "magnetic_order": "none"}, "notes_on_the_results": {"notes": ["At Au2, a coarser mesh of k-points changes the gradient by 7%.", "By Löwdin's projections in the DFT code, Au1's d orbitals hold 9.60 electrons, and dxy + dx²−y² − (dxz + dyz)/2 − dz² is −0.02, with z along the axis of Vzz; Au2's d orbitals hold 9.57 electrons, and dxy + dx²−y² − (dxz + dyz)/2 − dz² is −0.03, with z along the axis of Vzz. These counts move charge from anions to cations, so they compare only between sites with like neighbours, and to about 0.03 electron. A positive imbalance makes Vzz more positive, but uneven p orbitals, which aren't counted, often outweigh it.", "The gradient at Pt is what is left of large parts that cancel.", "The gradient at Au1 and Au2 is less sure than the known error says. Those of linear gold(I) were 11 to 38% too small, and those of square-planar gold(III) up to 1.9 mm/s off, most of all where the measured one is near zero.", "At Ba, Pt, Ga1, Ga2 and Ga3, a coarser mesh of k-points may change the gradient by up to a quarter, or by 0.04 × 10²¹ V/m² where it is small."]}, "run_times": {"this_property": ["r²SCAN single point with electric field gradients (10 atoms, 1,800 k-points): 2.0 min on 4 vCPUs (Intel Xeon).", "r²SCAN single point with electric field gradients on a coarser k-mesh as a check (10 atoms, 784 k-points): 34 s on 4 vCPUs (Intel Xeon).", "r²SCAN single point (10 atoms, 384 k-points): 39 s on 4 vCPUs (AMD EPYC).", "Together these used 13 vCPU-minutes."]}}